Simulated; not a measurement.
{"formula": "Ni9SnSi2", "space_group": "P4/mmm", "property": "Mössbauer parameters", "of": {"nucleus": "119Sn"}, "method": {"name": "r²SCAN", "program": "dft", "known_error": "In our tests its isomer shifts missed 27 measured ones by 0.12 mm/s on average, and its splittings were typically a quarter off, and too large for tin(II)."}, "notes": ["The parameters are for atoms at rest. Velocities are for the γ ray of 23.87 keV. The splitting has the sign of eQVzz, for the excited level's tabulated quadrupole moment Q of −132 mb (Stone, IAEA, INDC(NDS)-0833, 2021).", "The hyperfine field rests on the calculated magnetic order, leaves out its orbital and dipolar parts, and isn't given as a value. At Sb in Pd₂MnSb it was 15% too large (Phys. Rev. C 13, OSTI 7362589).", "The isomer shift is against CaSnO₃ or SnO₂, from the density at the nucleus by a straight line that is fitted to the measured shifts of 27 sites. How well it ranks similar crystals hasn't been tested.", "Spin–orbit coupling is left out, which can move the gradients at and beside Sn. In our tests it moved some heavy elements' by next to nothing, and Bi's in Bi₂Se₃ by over half.", "The gradients are those of the magnetic state, whose order, uneven filling of the orbitals or slight distortion can give a site a gradient or an asymmetry that the structure's symmetry forbids."], "caution": "The crystal's structure or ground state is in some doubt; see the notes after the results.", "values": {"sites": {"Sn": {"isomer_shift_mm_per_s": 1.45, "quadrupole_splitting_mm_per_s": -0.31, "Vzz_1e21_V_per_m2": 3.72, "asymmetry": 0, "Vzz_axis": "along c", "contact_hyperfine_field_T": null}}}, "structure": {"cell": {"a": 3.554, "c": 10.562}, "sites": [["Ni", "1a", 0, 0, 0], ["Ni", "2e", 0, 0.5, 0.5], ["Ni", "2g", 0, 0, 0.3412], ["Ni", "4i", 0, 0.5, 0.1837], ["Sn", "1c", 0.5, 0.5, 0], ["Si", "2h", 0.5, 0.5, 0.3399]], "relaxed_in": "r²SCAN", "starting_structure": "a calculated one from the Alexandria database"}, "ground_state": {"method": "r²SCAN", "program": "dft", "energy_above_hull_meV_per_atom": 16, "magnetic_order": "ferromagnetic", "kind_of_order_is_decided_in_this_method": false}, "notes_on_the_results": {"notes": ["At Sn the calculation gives a contact hyperfine field of −1.6 T, counted as positive along the crystal's net spin moment.", "By Löwdin's projections, Sn's valence shell holds 1.47 s and 3.01 p electrons, of which the p orbital along the axis of Vzz holds 1.00 electrons, and the two across it 1.01 each on average. These counts move charge from anions to cations, so they compare only between sites with like neighbours, and to about 0.03 electron. In our tests an imbalance of under 0.2 electron followed the gradient poorly. In a few test crystals an s electron was worth about +3.6 mm/s of shift, and a p electron −0.4.", "The remaining notes are on the crystal's structure and ground state.", "The magnetic order is undecided, since the lowest states are too close to rank with confidence. DFT often gives a metal weak moments that the real one lacks, so this one's may not be real."]}, "run_times": {"this_property": ["r²SCAN single point with electric field gradients, 2 runs (12 atoms, spin-polarised): 50 s (726 k-points) and 83 s (1,352 k-points) on 16 vCPUs (AMD EPYC).", "r²SCAN single point (12 atoms, 726 k-points, spin-polarised): 66 s on 16 vCPUs (AMD EPYC).", "Together these used 53 vCPU-minutes."]}}